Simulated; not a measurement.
{"formula": "SnTeS4", "space_group": "P2/m", "property": "refractive index and optical absorption", "method": {"name": "r²SCAN+rVV10 by independent particles, moved to HSE06's gap, without excitons, local fields, phonons or spin–orbit coupling", "program": "dft", "known_error": "In our tests on 54 crystals with direct gaps over 1.2 eV, it missed the refractive index measured below the gap by 3% on average, while Abbe numbers were about a quarter too high, and absorption near the edge was often only half the measured."}, "notes": ["Local fields would lower the index and the absorption most for light polarised perpendicular to its layers. In our tests on four layered semiconductors, that index less the one within the layers was 0.2 to 0.6 too high, so a large birefringence may be half the real one, and a small one many times too small or of the wrong sign. If p, d or f levels of Te form a band edge, spin–orbit coupling mixes them, which can shrink the spread between polarisations.", "The onsets share the error of HSE06's gap. In our tests on 150 semiconductors to which it gave 1 to 4 eV, HSE06 missed the measured gap by 0.3 eV on average, and was up to about 1 eV too narrow in ionic ones.", "Coordinates of k are in the reciprocal axes of the conventional cell.", "The remaining notes are on the crystal's structure and ground state.", "Without spin–orbit coupling, a narrow gap in r²SCAN+rVV10 of a compound of Sb, Te, Hg or Tl can be too wide as well as too narrow."], "caution": "Some of these results are doubtful; see the notes after them.", "values": {"refractive_index_at_long_wavelengths": 3.37, "electronic_permittivity": 11.4, "refractive_index_at_589_nm": 4.17, "refractive_index_at_589_nm_by_polarisation": {"at 24° from c": 3.68, "at 24° from a": 3.94, "along b": 4.88}, "birefringence_at_long_wavelengths": 0.428, "birefringence_at_589_nm": 1.199, "abbe_number": null, "onset_of_direct_absorption_at_1_per_μm_eV": 1.68, "onset_above_band_gap_eV": 0.39, "onset_of_direct_absorption_at_10_per_μm_eV": 1.97, "direct_absorption_at_589_nm_per_μm": 20, "efficiency_of_an_ideal_solar_cell_0.5_μm_thick_by_direct_absorption_percent": 20.8}, "structure": {"cell": {"a": 6.479, "b": 3.724, "c": 5.955, "beta": 89.96}, "sites": [["Sn", "1a", 0, 0, 0], ["Te", "1e", 0.5, 0.5, 0], ["S", "2m", 0.3214, 0, 0.2563], ["S", "2n", 0.1561, 0.5, 0.7513]], "relaxed_in": "r²SCAN+rVV10", "starting_structure": "a calculated one from the Open Quantum Materials Database"}, "ground_state": {"method": "r²SCAN+rVV10", "program": "dft", "energy_above_hull_meV_per_atom": 57, "magnetic_order": "none"}, "notes_on_the_results": {"notes": ["Every transition is moved up by 0.38 eV, which makes the least direct gap 1.68 eV, as in HSE06. The band gap in HSE06 is 1.28 eV, and without phonons nothing is absorbed between the two.", "The transition across r²SCAN+rVV10's least direct gap, at the zone-boundary point k = (0.5, 0, 0), is allowed: its Kane energy 2|p|²/m is 1.09 eV, as a mean over polarisations.", "Some polarisation reaches 1 per μm at 1.68 eV, and at 1.90 eV all of them do, a spread of 0.22 eV. The first polarisation lies nearly perpendicular to the bc plane and the last at 4° from c, 89° apart.", "Up to 9 eV, the mean ε₂, smoothed, has peaks of 7.3 at 2.2 eV, 17 at 4.0 eV and 7.1 at 7.2 eV.", "Light of 589 nm lies above the direct gap, so the index there is the real part of a complex one, which we haven't tested and which can change fast with the wavelength. The mean index doesn't rise from 656 nm to 486, where it is 4.15 and 4.03, so it has no Abbe number.", "Sunlight (AM1.5G) offers 36.2 mA/cm² above the band gap of 1.28 eV, of which a film 500 nm thick on a mirror, with no reflection at its front, absorbs 23.1 by direct transitions. With only the radiative loss of a perfect absorber with that gap, a film's efficiency would be 20.8%. With so indirect a gap a real film also absorbs with a phonon's help, as silicon does, and could be far more efficient.", "Spin–orbit coupling, which is left out, narrows the least direct gap by 0.06 eV, and may move the onsets by as much."]}, "run_times": {"this_property": ["HSE06 single point with band energies (6 atoms, 108 k-points, bands at 12 k-points): 22 s on 16 vCPUs (AMD EPYC).", "r²SCAN+rVV10 single point with independent-particle optics, 2 runs (6 atoms, 120 k-points): 12 s (1 k-point for the optics, 10 empty bands) and 2.7 min (28 empty bands) on 4 vCPUs (AMD EPYC).", "Together these used 17 vCPU-minutes."]}}